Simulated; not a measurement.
{"formula": "BaSnF4", "space_group": "R-3m", "property": "Mössbauer parameters", "of": {"nucleus": "119Sn"}, "method": {"name": "r²SCAN", "program": "dft", "known_error": "In our tests its isomer shifts missed 27 measured ones by 0.12 mm/s on average, and its splittings were typically a quarter off, and too large for tin(II)."}, "notes": ["The parameters are for atoms at rest. Velocities are for the γ ray of 23.87 keV. The splitting has the sign of eQVzz, for the excited level's tabulated quadrupole moment Q of −132 mb (Stone, IAEA, INDC(NDS)-0833, 2021).", "The isomer shift is against CaSnO₃ or SnO₂, from the density at the nucleus by a straight line that is fitted to the measured shifts of 27 sites. How well it ranks similar crystals hasn't been tested.", "Spin–orbit coupling is left out, which can move the gradients at and beside Sn. In our tests it moved some heavy elements' by next to nothing, and Bi's in Bi₂Se₃ by over half.", "The remaining notes are on the crystal's structure and ground state.", "The gap of a halide in r²SCAN is typically 25 to 35% too narrow, by our tests."], "caution": "The crystal's structure or ground state is in some doubt; see the notes after the results.", "structure": {"cell": {"a": 4.273, "c": 20.582}, "sites": [["Ba", "3a", 0, 0, 0], ["Sn", "3b", 0, 0, 0.5], ["F", "6c", 0, 0, 0.1303], ["F", "6c", 0, 0, 0.3794]], "relaxed_in": "r²SCAN", "starting_structure": "a calculated one from the Materials Project"}, "values": {"sites": {"Sn": {"isomer_shift_mm_per_s": 4.66, "quadrupole_splitting_mm_per_s": 0.05, "Vzz_1e21_V_per_m2": -0.56, "asymmetry": 0, "Vzz_axis": "along c (towards a neighbouring F)"}}}, "ground_state": {"method": "r²SCAN", "program": "dft", "energy_above_hull_meV_per_atom": 128, "magnetic_order": "none"}, "notes_on_the_results": {"notes": ["By Löwdin's projections, Sn's valence shell holds 1.88 s and 0.89 p electrons, of which the p orbital along the axis of Vzz holds 0.29 electrons, and the two across it 0.30 each on average. These counts move charge from anions to cations, so they compare only between sites with like neighbours, and to about 0.03 electron. In our tests an imbalance of under 0.2 electron followed the gradient poorly. In a few test crystals an s electron was worth about +3.6 mm/s of shift, and a p electron −0.4.", "The remaining notes are on the crystal's structure and ground state.", "The crystal lies 128 meV per atom above another structure of this formula, one from the Materials Project in space group P4/nmm."]}, "run_times": {"this_property": ["r²SCAN single point with electric field gradients (6 atoms, 392 k-points): 12 s on 4 vCPUs (Intel Xeon).", "r²SCAN single point (6 atoms, 392 k-points): 7 s on 4 vCPUs (Intel Xeon).", "Together these used 76 vCPU-seconds."]}}